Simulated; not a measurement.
{"formula": "Bi3SCl7", "space_group": "P3m1", "property": "refractive index and optical absorption", "method": {"name": "r²SCAN with spin–orbit coupling, by independent particles, with the shift that would give HSE06's gap without the coupling, and without excitons, local fields or phonons", "program": "dft", "known_error": "In our tests it missed 15 measured gaps of compounds of Tl, Pb or Bi by 0.4 eV on average, mostly too low, and eight refractive indices were 4% too high."}, "notes": ["Each transition is smeared by 0.1 eV, which limits how well an onset is placed.", "Local fields would lower the index and the absorption most for light polarised perpendicular to its layers. In our tests on four layered semiconductors, that index less the one within the layers was 0.2 to 0.6 too high, so a large birefringence may be half the real one, and a small one many times too small or of the wrong sign.", "The remaining notes are on the crystal's structure and ground state.", "Without spin–orbit coupling, the gap in r²SCAN+rVV10 of a compound of Pb, Bi or Po can be far wider than the real one, as it is in PbTe and Bi₂Te₃.", "With spin–orbit coupling a gap in r²SCAN+rVV10 is usually too narrow, so it needn't be nearer the real one than the gap without."], "structure": {"cell": {"a": 7.978, "c": 5.975}, "sites": [["Bi", "3d", 0.1621, 0.8379, 0], ["S", "1a", 0, 0, 0.2503], ["Cl", "1b", "1/3", "2/3", 0.7167], ["Cl", "3d", 0.4981, 0.5019, 0.2451], ["Cl", "3d", 0.8371, 0.1629, 0.7396]], "relaxed_in": "r²SCAN+rVV10", "starting_structure": "a calculated one from the Alexandria database"}, "values": {"refractive_index_at_long_wavelengths": 2.28, "electronic_permittivity": 5.18, "refractive_index_at_589_nm": 2.45, "refractive_index_at_589_nm_by_polarisation": {"across c": 2.5, "along c": 2.34}, "birefringence_at_long_wavelengths": 0.122, "birefringence_at_589_nm": 0.162, "abbe_number": 7.9, "onset_of_direct_absorption_at_1_per_μm_eV": 2.88, "onset_above_band_gap_eV": 0.27, "onset_of_direct_absorption_at_10_per_μm_eV": 3.04, "direct_absorption_at_589_nm_per_μm": 0, "efficiency_of_an_ideal_solar_cell_0.5_μm_thick_by_direct_absorption_percent": 5.4}, "ground_state": {"method": "r²SCAN+rVV10", "program": "dft", "energy_above_hull_meV_per_atom": 43, "magnetic_order": "none"}, "notes_on_the_results": {"notes": ["Every transition is moved up by 0.50 eV, which without the coupling would make the least direct gap 3.61 eV, as in HSE06. The coupling narrows r²SCAN's least direct gap by 0.74 eV, to 2.37 eV, which the shift makes 2.88 eV. It narrows r²SCAN's band gap by 0.73 eV, and the same change turns the 3.34 eV in HSE06 into 2.61 eV.", "All polarisations reach 1 per μm together, at 2.88 eV.", "Up to 10 eV, the mean ε₂, smoothed by 0.1 eV, has peaks of 6.0 at 4.1 eV, 7.1 at 5.6 eV and 6.9 at 6.6 eV.", "Sunlight (AM1.5G) offers 4.9 mA/cm² above the band gap of 2.61 eV, of which a film 500 nm thick on a mirror, with no reflection at its front, absorbs 2.5 by direct transitions. With only the radiative loss of a perfect absorber with that gap, a film's efficiency would be 5.4%.", "Without the coupling, by the same functional and shift, absorption would reach 1 per μm at 3.67 eV, which is 0.33 eV above its band gap of 3.34 eV; the spread between polarisations would be 0.17 eV; the index at 589 nm would be 2.31; the Abbe number would be 15.0; a film's efficiency would be 0.6%."]}, "run_times": {"this_property": ["r²SCAN single point, 2 runs (11 atoms): 16 s (36 k-points) and 20 s (144 k-points) on 4 vCPUs.", "r²SCAN single point with band energies, 3 runs (11 atoms, 36 k-points): from 12 s (bands at 6 k-points) to 49 s (bands at 52 k-points) on 4 vCPUs (Intel Xeon), summing to 84 s.", "HSE06 single point with band energies (11 atoms, 36 k-points, bands at 2 k-points): 27 s on 16 vCPUs (AMD EPYC).", "r²SCAN+SOC single point with band energies (11 atoms, 36 k-points, with a search for the band edges over many further k-points): 8 s on 16 vCPUs (AMD EPYC).", "r²SCAN+SOC single point with independent-particle optics (11 atoms, 60 k-points, 3,840-point k-mesh for the optics, 216 bands): 8.6 min on 16 vCPUs (AMD EPYC).", "r²SCAN single point with independent-particle optics (11 atoms, 60 k-points, 3,840-point k-mesh for the optics, 108 bands): 91 s on 16 vCPUs (AMD EPYC).", "r²SCAN single point with independent-particle optics (11 atoms, 60 k-points, 108 bands, k·p interpolation between the k-points): 25 s on 4 vCPUs (AMD EPYC).", "Together these used 3.0 vCPU-hours."]}}